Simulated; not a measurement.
{"formula": "Rb3H6TeO6Cl3", "space_group": "R-3c", "property": "effective masses", "method": {"name": "r²SCAN without spin–orbit coupling or phonons, as the bare bands' conductivity masses, averaged over each edge's carriers at 300 K", "program": "The DFT code and BoltzTraP2 26.3.1", "known_error": "We have no test on bands as narrow as its holes', whose masses depend strongly on the functional, and whose real carriers often hop as small polarons, while in our tests the electrons' masses of 12 semiconductors were 8% off HSE06's."}, "notes": ["A carrier's mass is the harmonic mean over directions.", "The distance to the next band is the least at one k-point, among the states within 0.1 eV of the edge.", "Coordinates of k are in the reciprocal axes of the conventional cell.", "The remaining notes are on the crystal's structure and ground state.", "The gap in r²SCAN is typically 20 to 30% too narrow, by our tests."], "structure": {"cell": {"a": 14.614, "c": 10.533}, "sites": [["Rb", "18e", 0.4539, 0, 0.25], ["H", "36f", 0.0599, 0.1459, 0.3469], ["Te", "6b", 0, 0, 0], ["Cl", "18e", 0.2349, 0, 0.25], ["O", "36f", 0.022, 0.1197, 0.8995]], "relaxed_in": "r²SCAN", "starting_structure": "a calculated one from the Materials Project"}, "values": {"electron_mass_mₑ": 0.96, "electron_masses_by_direction_mₑ": {"in the ab plane": 1.0, "along c": 0.88}, "electron_density_of_states_mass_mₑ": 0.9, "effective_density_of_conduction_states_at_300_K_per_cm3": 2.2e+19, "conduction_bottom_at": "Γ", "distance_to_the_next_conduction_band_eV": 0.58, "hole_mass_mₑ": 21, "hole_masses_by_direction_mₑ": {"in the ab plane": 23, "along c": 17}, "hole_density_of_states_mass_mₑ": 24, "effective_density_of_valence_states_at_300_K_per_cm3": 3e+21, "valence_top_at": "zone-boundary point k = (0.5, 0.5, 0)", "distance_to_the_next_valence_band_eV": 0.0}, "ground_state": {"method": "r²SCAN", "program": "dft", "energy_above_hull_meV_per_atom": 0, "magnetic_order": "none"}, "run_times": {"this_property": ["r²SCAN single point with band energies, 5 runs (38 atoms, 3×3×3 k-mesh): from 13 s (bands at 17 k-points) to 70 s (bands at 320 k-points) on 16 vCPUs (AMD EPYC), summing to 3.2 min.", "r²SCAN single point with band energies (38 atoms, 3×3×3 k-mesh, bands at 1 k-point): 12 s on 4 vCPUs (AMD EPYC).", "BoltzTraP2, band interpolation and Boltzmann transport (38 atoms, 20 bands, 177 irreducible k-points): 6 s on 4 vCPUs (Intel Xeon).", "Together these used 53 vCPU-minutes."]}}